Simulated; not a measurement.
{"formula": "Cu2HgSnTe2S2", "space_group": "C2", "property": "Seebeck coefficient against doping and temperature", "of": {"carriers": "electrons"}, "method": {"name": "Boltzmann equation at a constant relaxation time, on HSE06's bands with spin–orbit coupling, as our own script fitted them to its levels and r²SCAN's", "program": "The DFT code and BoltzTraP2 26.3.1", "known_error": "In our tests on five undoped semimetals at 300 K, it had the wrong sign in two, and missed the measured coefficients by 8 to 79 μV/K, while it gave another, Fe₂VAl, a false gap of about 1 eV. In later tests with the DFT code on ScAs and WSi₂, whose bands overlap by over 1 eV, it had the right signs, and missed their small coefficients by up to 7 μV/K. In our tests on 16 doped crystals with gaps under 1 eV in r²SCAN, it missed 66 measured coefficients by 20 μV/K in the median, and nine in ten by under 70."}, "notes": ["BoltzTraP2 interpolated the bands from 407 k-points that symmetry leaves distinct, and misses further points near the edges by about 1 meV.", "The undoped values hang on the gap, and the coefficient above all on the assumption that electrons and holes have the same relaxation time. At 300 and 600 K they hold only for a perfect crystal, since a real one's defects can outnumber so few carriers. At 300 K the coefficient can be tens of μV/K off, since the sums count no state over 18 kT from the Fermi level.", "Each mass is that of one parabolic band with as many electrons and the same conductivity or Seebeck coefficient. Those are of the electrons alone, and count the undoped crystal's own among them.", "The values without an axis are for grains of all orientations side by side. In so low a symmetry the axes are the conductivity's principal ones, which are found anew at each doping and temperature.", "While one sign of carrier conducts, the coefficient depends on how the relaxation time changes with energy, and not on its length. The second set of values has scattering in proportion to the density of states, which in doped crystals missed measurements by more, nearly always falling short, and sometimes had the wrong sign.", "Doping only moves the Fermi level in the static crystal's bands, which is crude at 10²¹ per cm³. Phonon drag and polarons are left out, and whether the crystal can be so doped or so heated isn't calculated.", "The remaining notes are on the crystal's structure and ground state.", "r²SCAN+rVV10 puts Cu's and Ag's filled d levels too high, so such a compound's gap is typically 0.6 to 1.1 eV too narrow, and can close."], "caution": "Some of these results are doubtful; see the notes after them.", "structure": {"cell": {"a": 12.928, "b": 5.87, "c": 5.886, "beta": 116}, "sites": [["Cu", "4c", 0.2498, 0, 0.3033], ["Hg", "2a", 0, 0.4863, 0], ["Sn", "2b", 0, 0.0386, 0.5], ["Te", "4c", 0.1473, 0.763, 0.8891], ["S", "4c", 0.1383, 0.251, 0.3928]], "relaxed_in": "r²SCAN+rVV10", "starting_structure": "a calculated one from the Open Quantum Materials Database"}, "values": {"net_doping_per_cm3": [1e+18, 1e+19, 1e+20, 1e+21], "seebeck_coefficient_microvolt_per_K": {"300 K": [-189, -68, -52, null], "600 K": [-296, -148, -96, null], "900 K": [-280, -227, -134, null]}, "seebeck_coefficient_with_scattering_by_density_of_states_microvolt_per_K": {"300 K": [-134, -23, -5, null], "600 K": [-216, -55, 9, null], "900 K": [-239, -101, 2, null]}, "seebeck_coefficient_by_axis_microvolt_per_K": {"best conducting": {"300 K": [-186, -67, -54, null], "600 K": [-293, -146, -99, null], "900 K": [-278, -224, -137, null]}, "second": {"300 K": [-191, -69, -51, null], "600 K": [-299, -152, -94, null], "900 K": [-300, -232, -132, null]}, "third": {"300 K": [-190, -67, -52, null], "600 K": [-295, -146, -95, null], "900 K": [-262, -224, -132, null]}}, "conductivity_over_relaxation_time_1e18_per_ohm_m_s": {"300 K": [0.27, 2.1, 12, null], "600 K": [0.23, 1.9, 12, null], "900 K": [0.31, 1.6, 11, null]}, "conductivity_over_relaxation_time_by_axis_1e18_per_ohm_m_s": {"best conducting": {"300 K": [0.3, 2.3, 13, null], "600 K": [0.25, 2.0, 13, null], "900 K": [0.32, 1.7, 12, null]}, "second": {"300 K": [0.27, 2.2, 13, null], "600 K": [0.23, 2.0, 12, null], "900 K": [0.31, 1.7, 11, null]}, "third": {"300 K": [0.25, 2.0, 11, null], "600 K": [0.21, 1.8, 11, null], "900 K": [0.29, 1.5, 9.9, null]}}, "undoped_seebeck_coefficient_microvolt_per_K": {"300 K": -602, "600 K": -310, "900 K": -212}, "undoped_seebeck_coefficient_with_scattering_by_density_of_states_microvolt_per_K": {"300 K": -855, "600 K": -422, "900 K": -275}, "undoped_seebeck_coefficient_by_axis_microvolt_per_K": {"best conducting": {"300 K": -635, "600 K": -316, "900 K": -210}, "second": {"300 K": -458, "600 K": -301, "900 K": -238}, "third": {"300 K": -719, "600 K": -313, "900 K": -186}}, "undoped_conductivity_over_relaxation_time_1e18_per_ohm_m_s": {"300 K": 5.3e-05, "600 K": 0.022, "900 K": 0.21}, "undoped_conductivity_over_relaxation_time_by_axis_1e18_per_ohm_m_s": {"best conducting": {"300 K": 5.7e-05, "600 K": 0.023, "900 K": 0.23}, "second": {"300 K": 5.3e-05, "600 K": 0.021, "900 K": 0.21}, "third": {"300 K": 4.9e-05, "600 K": 0.021, "900 K": 0.2}}, "undoped_carriers_of_each_sign_per_cm3": {"300 K": 160000000000000.0, "600 K": 7.9e+16, "900 K": 9.8e+17}, "fermi_level_above_the_conduction_band_bottom_eV": {"300 K": [0.02, 0.16, 0.38, null], "600 K": [-0.04, 0.12, 0.36, null], "900 K": [-0.1, 0.07, 0.33, null]}, "conductivity_mass_in_electron_masses": {"300 K": [0.1, 0.13, 0.23, null], "600 K": [0.12, 0.15, 0.24, null], "900 K": [0.16, 0.17, 0.25, null]}, "seebeck_mass_in_electron_masses": {"300 K": [0.087, 0.11, 0.38, null], "600 K": [0.11, 0.14, 0.37, null], "900 K": [0.16, 0.19, 0.37, null]}, "highest_power_factor_over_relaxation_time_1e10_W_per_m_K2_s": {"300 K": 3.4, "600 K": 12, "900 K": 22}, "doping_at_that_power_factor_per_cm3": {"300 K": 1e+20, "600 K": 2e+20, "900 K": 2e+20}, "seebeck_coefficient_at_that_power_factor_microvolt_per_K": {"300 K": -48, "600 K": -80, "900 K": -104}, "with_a_coefficient_of_at_least_100_microvolt_per_K": {"highest_power_factor_over_relaxation_time_1e10_W_per_m_K2_s": {"300 K": 1.1, "600 K": 10}, "doping_at_that_power_factor_per_cm3": {"300 K": 3e+18, "600 K": 9e+19}, "seebeck_coefficient_at_that_power_factor_microvolt_per_K": {"300 K": -120, "600 K": -100}}, "gap_of_these_bands_eV": 0.51}, "ground_state": {"method": "r²SCAN+rVV10", "program": "dft", "energy_above_hull_meV_per_atom": 53, "magnetic_order": "none"}, "notes_on_the_results": {"notes": ["The bands are r²SCAN's, corrected by a fit to HSE06's own levels at 56 k-points. Near the edges the fit misses a point that is left out of it by about 19 meV, on average.", "The bands have a gap of 0.51 eV, against a gap of 0.04 eV in r²SCAN with spin–orbit coupling. HSE06 was made self-consistent on a thin k-mesh, which can widen a narrow gap by about 0.05 eV.", "Within 0.3 eV of their bottom, the conduction bands have minima at Γ (one valley), at the zone-boundary point k = (0.5, 0.5, −0.5) (2 valleys, in one spin–orbit branch, 0.26 eV higher) and at the zone-boundary point k = (0.5, 0.5, −0.5) (2 valleys, in one spin–orbit branch, 0.29 eV higher). Here k is in the reciprocal axes of the conventional cell. Near the valence band's top the fit misses one of HSE06's own levels by 79 meV. Valleys with a barrier of under 15 meV between them count as one. Where the coupling parts the spins, a valley that is named for a point may lie beside it.", "If the real crystal has a gap, even HSE06 may leave it too narrow or closed, since the structure was relaxed without one, which can move the bonds that set it.", "The undoped crystal's own electrons and holes change the coefficient by 10 μV/K or more up to 10¹⁸ per cm³ at 900 K, and the second set's often at heavier doping and lower temperature too. Those values hang on the gap, and on giving electrons and holes the same relaxation time.", "A null Seebeck coefficient at one doping is where the Fermi level would lie over 0.5 eV beyond the gap, which wasn't calculated.", "The highest power factor is sought among the dopings of 10¹⁷ to 10²¹ per cm³ that give the coefficient the carriers' own sign, and leave the Fermi level within 0.5 eV of the gap. At 300 and 600 K its coefficient is under 100 μV/K in size, so the carriers' own conduction of heat would leave a poor thermoelectric."]}, "run_times": {"this_property": ["r²SCAN single point, 2 runs (8 atoms): 5 s (48 k-points) and 30 s (432 k-points) on 4 vCPUs.", "r²SCAN single point with band energies (8 atoms, 245 k-points, bands at 282 k-points): 44 s on 4 vCPUs (AMD EPYC 9R45).", "r²SCAN single point with band energies (8 atoms, 245 k-points, bands at 1,056 k-points): 94 s on 16 vCPUs (AMD EPYC).", "r²SCAN single point with band energies (8 atoms, 245 k-points, bands at 5 k-points): 3 s on one H100 GPU.", "r²SCAN+SOC single point with band energies, 9 runs (8 atoms, 245 k-points): from 30 s (bands at 4 k-points) to 56 s (bands at 106 k-points) on 16 vCPUs (AMD EPYC), summing to 6.4 min.", "Gaussian-process model of a hybrid's correction to the bands, 4 runs: 2 to 3 s each on 4 vCPUs (AMD EPYC), summing to 10 s.", "HSE06+SOC single point with band energies, 3 runs (8 atoms, 16 k-points, light settings): from 1.7 min (bands at 15 k-points) to 2.8 min (bands at 19 k-points) on 16 vCPUs (AMD EPYC), summing to 6.8 min.", "BoltzTraP2, band interpolation and Boltzmann transport (8 atoms, 8 bands, 407 irreducible k-points): 23 s on 4 vCPUs (AMD EPYC).", "BoltzTraP2, band interpolation and search for valleys (8 atoms, 8 bands, 407 irreducible k-points): 22 s on 4 vCPUs (AMD EPYC).", "Together these used 4.1 vCPU-hours and 3 s of an H100."]}}